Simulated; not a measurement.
{"step": "AlBr* → Al* + Br*", "face": "W(110)", "about": "Part of a network of reactions for the thermal atomic layer deposition of W on itself. The slab was cut from the crystal at rev-vdW-DF2's lattice (a = 3.172 Å), and is 6.7 Å thick, with its lowest 50% of atoms held. In rev-vdW-DF2's tests of this slab with Cl, CO and an adatom, a finer k-mesh than the energies' moved an energy of adsorption by up to 0.04 eV (2.1%), a wider cell (where the site was the same) by 0.010 eV (0.5%), and more held layers by 0.02 eV (0.8%), where the percentages are of those energies' mean size.", "method": "Plane-wave PAW DFT in our DFT code. rev-vdW-DF2 made the structures and vibrations, from starts that learned potentials proposed, and r²SCAN+rVV10, optB88-vdW and RPBE are single points on those structures. optB88-vdW is close kin to rev-vdW-DF2, so their agreement shows little, and RPBE has no dispersion, so it binds large fragments too weakly. A star marks what is adsorbed. Each fragment is alone in its cell on a clean face, where a film that grows is crowded and rough. Energies are electronic, with no zero-point energy unless they say so. The slab is W64, with its lowest 32 atoms held, in a cell of 1.14 nm² by 22.5 Å, with a dipole correction. Its k-mesh is 3×3 for structures and 3×3 for energies, which are extrapolated from a Gaussian smearing of 0.2 eV. Each energy had a search for lower electronic states. rev-vdW-DF2's also tested for a magnet, and the other methods have spin only where it found one. Wavenumbers are with the slab held still, so by the reduced mass the stretch of a bond to one of its atoms is too low, by up to about half where that atom is much the lighter. Reactants and products are each at their lowest found, and apart, from runs that aren't among those timed here. Free molecules and solids were relaxed in rev-vdW-DF2 too, in cells and meshes of their own, and each method has one cutoff for them and the slab. Atoms count as bonded within 1.22 times the sum of their covalent radii plus 0.1 Å, and hollows of different stacking aren't told apart.", "search": "The learned potential PET-MAD began 18 scans and 40 guesses with the bonds half made, and refined the lowest, which it also tried at 24 other places. Another learned potential climbed from 32 copies of the lowest tops. DFT tried 4 of the lowest paths, and a lower one may exist. Moves between sites and conformers are taken to be faster than the step. One calculator jumped between all these structures, which is the likely cause of any warning on its trajectory's energy.", "known_errors": ["Against 15 barriers of small molecules on Ru, Rh, Ir and NiAl, derived from measurements (three are those of functionals that match molecular beams, one of them RPBE), the mean absolute error was 0.41 eV (46% of the mean size) in rev-vdW-DF2, 0.50 (55%) in r²SCAN+rVV10, 0.35 (39%) in optB88-vdW and 0.16 (18%) in RPBE. On average rev-vdW-DF2 put the 7 from the gas 0.56 eV (77%) too low, the 5 splittings on the surface 0.29 eV (31%) too low and the 3 recombinations 0.28 eV (22%) too high. In rev-vdW-DF2, 29 differences between them of over 0.2 eV (0.87 on average) were 58% off, and 86% had the right sign. So rev-vdW-DF2 missed our pass mark (0.2 eV and 25%, with differences under 50% off and 85% right in sign). RPBE met it. Trends between faces are barely tested. No measured case had a halogen, a precursor or a large ligand, or was on Mo or a silicide.", "In all 26 whole reactions that were checked against tabulated enthalpies (of metal halides, carbonyls and RuO₄), all four methods put the way from the gaseous precursor to the film too far uphill, by a mean 1.6 to 1.9 eV a molecule (47% to 57% of the mean size). Their spread doesn't show this error, and how it's shared among the steps is unknown.", "A random 162 steps were searched again on PET-MAD alone, about three times as hard and from another seed. In rev-vdW-DF2 its top was over 0.1 eV lower (about 14% of a typical barrier) in 24, and that much higher in 11. Only 10 of the lower ones were converged saddles that lead to the products, and those were at most 0.5 eV lower.", "As a test of the program alone, VASP made r²SCAN+rVV10 single points on the same structures for 1099 steps of smaller fragments without spin. Its barriers differed from our DFT code's by a mean 0.004 eV (0.6% of their mean size), and by at most 0.03."], "outcome": "The top is a saddle that was converged on DFT's forces, with a negative curvature along its mode. DFT relaxations from its two sides gave the structures before and after it. Those could stop at 0.05 eV/Å, so either may be a shelf and no true minimum.", "top_above_the_reactants_eV": {"rev-vdW-DF2": 0.2, "r²SCAN+rVV10": 0.25, "optB88-vdW": 0.28, "RPBE": 0.63, "range": "0.43 eV, 126% of their mean size (0.08 eV without RPBE)"}, "top_above_the_free_molecule_eV": {"rev-vdW-DF2": -2.65, "r²SCAN+rVV10": -3.16, "optB88-vdW": -2.5, "RPBE": -1.89, "range": "1.27 eV, 50% of their mean size (0.66 eV without RPBE)", "signs": "agree"}, "reaction_energy_eV": {"rev-vdW-DF2": -0.35, "r²SCAN+rVV10": -0.4, "optB88-vdW": -0.27, "RPBE": 0.06, "range": "0.46 eV, 170% of their mean size (0.13 eV without RPBE)", "signs": "differ, but only by RPBE's"}, "rates": {"about": "By transition-state theory, at kT/h over the highest in free energy of the top and the two sides, with no tunnelling, diffusion or count of equivalent paths. Where two fragments meet, a constant is per site, and is to be multiplied by both coverages. The adsorbate's atoms vibrate harmonically on a rigid slab, with imaginary modes and those under 50 cm⁻¹ raised to that, which understates the entropy of what is loosely bound.", "°C": [200, 300, 400], "forward": {"rev-vdW-DF2_zero_point_change_to_the_top_eV": -0.01, "rev-vdW-DF2_prefactor_over_the_top_at_300_°C_per_s": "1.2e+12", "log10_rate_constant_per_s": {"rev-vdW-DF2": [10.1, 10.4, 10.7], "r²SCAN+rVV10": [9.5, 10.0, 10.3], "optB88-vdW": [9.2, 9.7, 10.1], "RPBE": [5.4, 6.6, 7.4], "range": [4.7, 3.8, 3.3], "range_without_RPBE": [0.9, 0.7, 0.6]}}, "backward": {"rev-vdW-DF2_zero_point_change_to_the_top_eV": -0.01, "rev-vdW-DF2_prefactor_over_the_top_at_300_°C_per_s": "3.6e+12", "log10_rate_constant_per_s": {"rev-vdW-DF2": [6.8, 7.8, 8.5], "r²SCAN+rVV10": [5.7, 6.9, 7.8], "optB88-vdW": [6.8, 7.8, 8.5], "RPBE": [6.5, 7.6, 8.3], "range": [1.1, 0.9, 0.7], "range_without_RPBE": [1.1, 0.9, 0.7]}}, "from_the_gas": {"about": "Of an ideal gas that is trapped at every collision, and then either leaves or takes this step, on 15 sites a nm².", "collisions_per_site_and_s_at_10_Pa": [7800.0, 7100.0, 6500.0], "log10_chance_per_collision": {"rev-vdW-DF2": [0.0, 0.0, 0.0], "r²SCAN+rVV10": [0.0, 0.0, 0.0], "optB88-vdW": [0.0, 0.0, 0.0], "RPBE": [0.0, 0.0, 0.0], "range": [0.0, 0.0, 0.0], "range_without_RPBE": [0.0, 0.0, 0.0]}}}, "in_rev-vdW-DF2": {"apart": {"AlBr*": "Al to 4 W", "Al*": "Al to 4 W", "Br*": "Br to 3 W"}, "along_the_path": {"before": {"eV_against_the_top_on_the_structures_mesh": -0.05, "parting_Al1–Br2_Å": 2.9, "bonded": "Al to 3 W; Br to 3 W"}, "top": {"eV_against_the_top_on_the_structures_mesh": 0.0, "parting_Al1–Br2_Å": 3.17, "bonded": "Al to 3 W; Br to 3 W"}, "after": {"eV_against_the_top_on_the_structures_mesh": -0.45, "parting_Al1–Br2_Å": 3.69, "bonded": "Al to 4 W; Br to 3 W"}}, "at_the_top": {"bonds_to_the_slab_Å": {"Al1–W(s)": [2.57, 2.75, 2.77], "Br2–W(s)": [2.66, 2.75, 3.05]}, "bader_charge_e": 0.09, "bader_charges_e": {"Al1": 0.6, "Br2": -0.51}, "work_function_eV": {"clean": 5.02, "with_it": 4.65}, "d_band_centre_of_the_bonded_atoms_when_clean_eV": 0.0, "largest_move_of_a_slab_atom_Å": 0.07, "wavenumbers_cm-1": "64i 81 112 139 171 262", "structure_Å": "Al1 0.00 0.00 2.08; Br2 -1.00 3.01 2.17; W(s) -1.18 -0.94 0.00; W(s) 1.63 -0.89 0.04; W(s) 0.76 1.71 0.04; W(s) -2.07 1.65 0.04; W(s) -0.20 4.32 0.01"}}, "notes": ["No barrier was sought between the gas and its adsorbed state."], "run_times": ["a search for a fragment's poses with the learned potential PET-MAD (66 atoms): 86 s on 16 vCPUs (AMD EPYC).", "a search for a step's saddles with the learned potential PET-MAD (66 atoms): 385 s on 16 vCPUs (AMD EPYC).", "rev-vdW-DF2 search for a saddle and its ends in our DFT code, with the learned potential PET-MAD choosing the steps, 2 runs (66 atoms): 785 to 886 s each on 16 vCPUs (AMD EPYC, Intel Xeon).", "rev-vdW-DF2 relaxation of a slab in our DFT code (64 atoms): 78 s on 16 vCPUs (Intel Xeon).", "rev-vdW-DF2 single point on a slab in our DFT code, with a search for lower electronic states, 3 runs (64 to 66 atoms): 35 to 493 s each on 16 vCPUs (AMD EPYC, Intel Xeon).", "r²SCAN+rVV10 single point on a slab in our DFT code, with a search for lower electronic states, 2 runs (64 to 66 atoms): 196 to 245 s each on 16 vCPUs (Intel Xeon).", "optB88-vdW single point on a slab in our DFT code, with a search for lower electronic states, 2 runs (64 to 66 atoms): 47 to 75 s each on 16 vCPUs (AMD EPYC).", "RPBE single point on a slab in our DFT code, with a search for lower electronic states, 2 runs (64 to 66 atoms): 31 to 36 s each on 16 vCPUs (AMD EPYC).", "searches for saddles and their ends with a learned potential, and not DFT (66 atoms): 12 s on one shared H100.", "rev-vdW-DF2 force constants of an adsorbate by finite differences in our DFT code (66 atoms): 260 s on 16 vCPUs (AMD EPYC)."]}